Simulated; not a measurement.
{"formula": "ZnS", "space_group": "F-43m", "property": "point defect", "of": {"defect": "F on S's site"}, "method": {"name": "HSE06 supercell at one k-point, with the atoms relaxed from where r²SCAN left them after a search in PBEsol, and corrected for its size, with r²SCAN's changes of energy in a larger supercell of 128 atoms", "program": "VASP 6.6.1, with our DFT code for the band gap and the permittivities, and pydefect 0.10.1 for the correction", "known_error": "Twenty donors' levels were 0.13 eV from measured ones on average, but the eight deeper than 0.1 eV were 0.3 off and the worst 1.2; those tests had no larger supercell and no relaxation in the hybrid."}, "notes": ["Charges from +1 to −1 were calculated, in a supercell of 54 atoms whose images lie 11.4 Å apart. There, at one mean-value k-point, away from Γ, VASP relaxed ten defect structures with PBEsol, and then, with r²SCAN, the best at each charge that the defect held. A relaxation stops, often at its first step in the second functional, once it is predicted to gain under 4 meV more in the first or 8 meV in the second, and that gain is counted. One that runs out of steps may have up to 50 meV left. The size correction (after Kumagai and Oba) uses a static permittivity of 8.5.", "Only the nearest neighbours are listed, so longer bonds may be left out.", "The remaining notes are on the crystal's structure and ground state.", "The gap in r²SCAN is typically 20 to 30% too narrow, by our tests."], "caution": "Some of these results are doubtful; see the notes after them.", "structure": {"cell": {"a": 5.39}, "sites": [["Zn", "4a", 0, 0, 0], ["S", "4c", 0.25, 0.25, 0.25]], "relaxed_in": "r²SCAN", "starting_structure": "a measured one from the Crystallography Open Database"}, "values": {"host_band_gap_eV": 3.37, "stable_charges": [1, -1], "transition_levels": [{"charges": "+1/-1", "above_valence_band_eV": 2.66, "below_conduction_band_eV": 0.71}]}, "ground_state": {"method": "r²SCAN", "program": "our DFT code", "energy_above_hull_meV_per_atom": 0, "magnetic_order": "none"}, "notes_on_the_results": {"notes": ["VASP then relaxed the perfect cell and four of the defect's structures in HSE06, on the same lattice. The perfect cell's atoms hardly moved. The valence-band top is the perfect cell's highest level, moved by r²SCAN's step from its k-point to the true top, and the gap of 3.4 eV is HSE06's by our DFT code.", "With r²SCAN, VASP also relaxed the states that are stable or nearly so in a larger supercell, of 128 atoms whose images lie 15.2 Å apart, and corrected them likewise. That changed their energies by +0.02 eV at +1, +0.01 eV at 0 and −0.05 eV at −1. HSE06 wasn't run in that cell, and its energies at those charges are given the same changes.", "As the Fermi level rises through the gap, the defect's charge goes from +1 to −1. (+1/−1) lies 2.66 eV above the valence-band top and 0.71 eV below the conduction-band bottom. It takes more than one electron at once (negative U), and there the charge 0 lies 0.32 eV higher.", "Counting from the valence-band top, the study from r²SCAN's energies, in the same gap, has (+1/−1) at 2.55 eV.", "At a charge of +1, it has 2 Zn at 2.05 Å, where S had 4 Zn at 2.33 Å, and lies 0.4 Å off the site. At a charge of −1, it has 2 Zn at 1.98 Å, where S had 4 Zn at 2.33 Å, and lies 1.2 Å off the site.", "The defect's own relaxation in HSE06 gained 0.01 eV at +1, 0.02 eV at 0 and 0.01 eV at −1.", "The following capture's numbers are only for information, and aren't settled, since one of its two states isn't counted as stable. At a charge of −1 the defect can capture a hole from the valence-band top, which frees 2.34 eV. The atoms then move, by 5.8 amu^½ Å in mass-weighted distance, and give 0.93 eV to phonons, so the emission peaks at 1.41 eV. Of that relaxation, 0.13 eV is the correction for the cell's size, mostly for the ions' polarisation beyond it. The motion and its forces are only those within the cell. By the forces that set off that motion, the phonons' mean energy is 26 meV, and so the Huang–Rhys factor is 37. That makes the band 0.36 eV wide at half its height in the cold, and 0.54 eV at 300 K. The two states' parabolas cross 0.53 eV up, which is the classical barrier to capture without light. Any error in HSE06's gap passes into these energies. This capture is at the level (0/−1), 2.34 eV above the valence-band top and 1.03 eV below the conduction-band bottom. That isn't among the levels above, since the state at a charge of 0 misses being stable by 0.32 eV where it comes nearest. In that state, with one unpaired electron and 48% of the atoms' spin on two Zn, it has 2 Zn at 2.06 Å, where S had 4 Zn at 2.33 Å, and lies 0.6 Å off the site.", "HSE06 often makes so wide a gap too narrow, by a few tenths of an eV or, in the widest, by over 2 eV, so levels may lie further from one edge or both than is given, and one just inside the true gap may be missed."]}, "run_times": {"this_property": ["Our DFT code, r²SCAN single point (2 atoms, 6×6×6 k-mesh): 4 s on 4 vCPUs (AMD EPYC).", "Our DFT code, HSE06 single point (2 atoms, 6×6×6 k-mesh): 4 s on 16 vCPUs (AMD EPYC).", "Our DFT code, r²SCAN single point with band energies (2 atoms, 432 k-points, bands at 4 k-points): 3 s on 4 vCPUs (AMD EPYC).", "Our DFT code, r²SCAN DFPT Γ-point phonons, permittivity and Born charges with their ground state (2 atoms, 7×7×7 k-mesh, 7×7×7 k-mesh for the density and further k-points of its own for the field's response): 7 s on 4 vCPUs (AMD EPYC).", "pydefect, finite-size charge corrections, 21 runs: 1 to 3 s each on 4 vCPUs, summing to 44 s.", "Its runs, timed or not, include those on the perfect crystal, and the semilocal search for the defect's structures."]}}